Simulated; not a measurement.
{"material": "Ba₀.₅Pb₀.₅HfO₃/LaInO₃ on Ba₀.₅Pb₀.₅HfO₃(001)", "family": "junctions of perovskite oxides", "design": {"substrate": "Ba0.5Pb0.5HfO3", "face": "001", "first": "Ba0.5Pb0.5HfO3", "second": "LaInO3"}, "junction": "Ba₀.₅Pb₀.₅HfO₃/LaInO₃ on Ba₀.₅Pb₀.₅HfO₃(001)", "structure": "perovskite", "substrate": "Ba₀.₅Pb₀.₅HfO₃", "face": "(001)", "method": {"program": "dft", "version": "0.2.0 for most permittivities and relaxations of superlattices", "settings": "PAW at 520 eV. Each layer is relaxed in r²SCAN as a strained bulk crystal. Its band edges are those of a dielectric-dependent hybrid, which is PBE0 with its share of exact exchange set once to the inverse of the layer's electronic permittivity in r²SCAN. r²SCAN adds the shifts from a finer k-mesh and from spin–orbit coupling. The potentials at the atoms of an r²SCAN superlattice line up the two layers, whose middles are held while the interfaces relax, and the barriers are the mean of its two interfaces'."}, "check_against_measurements": {"summary": "The barrier for holes was compared with five measured junctions (Schafranek et al., 2011; Treske et al., 2015; Baniecki et al., 2017; Kim et al., 2019; Hoffmann et al., 2026), which are too few for a verdict. Two of the five are photoemission values that their authors think 0.3 and 0.4 eV too small, and two more junctions were left out since laboratories disagree. Its mean error was 0.58 eV in a value, more than the measured values' mean size of 0.34 eV, and 0.43 eV in a change between two junctions, which beats predicting no change (0.73 eV) only through one of the five. Two barriers calculated as 1.1 eV were measured as 0.16 and 0.30 eV, and one calculated as −0.54 eV as 0.15 eV. HSE06, which hadn't been chosen beforehand, did better on the same five, with 0.37 eV in a value and 0.16 eV in a change. The barrier for electrons did worse than predicting no change, with a mean error of 1.2 eV on six junctions, whose values were derived from valence offsets and gaps, or from tunnelling fits that their authors call underestimates (Kim et al., 2017 and 2019; Cho et al., 2021). Alloys and the gaps are unchecked.", "properties": {"barrier for holes": {"bar": "missed, with too few cases, an error in a change of 0.43 eV, against a bar of 0.35 and 0.73 for predicting no change, and an error in a value of 0.58 eV, against a bar of 0.17", "least_change_taken_as_resolved": "0.75 eV"}}, "failed": {"barrier for electrons": "an error in a change of 0.83 eV, against a bar of 0.13 and 0.27 for predicting no change"}}, "warnings": "An alloy is one small ordered cell, the interfaces are undoped, and the atoms don't vibrate. Whether a layer could be grown, or would relax its strain, separate or take another structure, is untested. Each bulk layer keeps a centre of inversion, so a ferroelectric is calculated unpolarised. The superlattice's free planes can polarise. In five junctions with a titanate, barring their moves in the plane changed the r²SCAN line-up by up to 0.05 eV. Relaxed in the DFT code's r²SCAN, eleven alloys' lattice constants lay from 0.1% below to 0.8% above the interpolated ones, so an alloy's strains can be out by that much. Two B cations in equal amounts are in rock-salt order, whose gap may be far from a random alloy's. The layers share an AO plane at one interface and a BO₂ plane at the other, and the barriers are the mean of the two. Those planes leave no charge even where the cations' valences differ, so any electron gas is left out.", "definitions": "The barrier for electrons is the second layer's conduction edge less the first's, and that for holes is the first's valence edge less the second's. Of the four methods, the last is the result, and the only one that the check against measurements speaks of. The substrate only sets the lattice in the plane. Strain is positive under tension, against a lattice that in an alloy is interpolated linearly between calculated ones.", "barriers_from_the_first_layer_into_the_second_eV": {"r²SCAN": {"electrons": -0.571, "holes": 0.037}, "HSE06": {"electrons": -0.678, "holes": 0.209}, "dielectric-dependent hybrid": {"electrons": -0.631, "holes": 0.313}, "that hybrid with spin–orbit coupling": {"electrons": -0.043, "holes": 0.314}}, "calculated_alignment": "between straddling and staggered, as one barrier is under 0.1 eV", "layers": [{"material": "Ba₀.₅Pb₀.₅HfO₃", "is_an_ordered_model_of_an_alloy": true, "strains_along_the_cell_vectors_in_the_plane_percent": [0.0, 0.0], "principal_strains_in_the_plane_percent": [0.0, 0.0], "strain_along_the_growth_percent": 0.48, "mean_bonds_A": {"Hf–O": 2.087}, "mean_B_O_B_angles_degrees": {"in the plane": 169.5, "across the plane": 165.3}, "electronic_permittivity_r2scan": 4.97, "share_of_exact_exchange": 0.201, "orbitals_of_the_edges_r2scan": {"valence": {"O 2p": 0.79, "Pb 6s": 0.201}, "conduction": {"O 2s": 0.02, "O 2p": 0.037, "Hf 5d": 0.765, "Pb 6p": 0.173}}, "gap_eV": {"r²SCAN": 3.998, "HSE06": 4.745, "dielectric-dependent hybrid": 5.075, "that hybrid with spin–orbit coupling": 4.485}, "structure_before_relaxing_A": {"symbols": ["O", "O", "O", "O", "O", "O", "O", "O", "O", "O", "O", "O", "Hf", "Hf", "Hf", "Hf", "Ba", "Pb", "Ba", "Pb"], "cell": [[5.861, 0.0, 0.0], [0.0, 5.861, 0.0], [0.0, 0.0, 8.288]], "positions": [[1.318725, 1.611775, -0.207218], [4.249225, 1.318725, 0.207218], [1.611775, 4.542275, -0.207218], [4.542275, 4.249225, 0.207218], [0.293025, 0.0, 2.072], [2.637475, 2.9305, 2.072], [1.318725, 1.611775, 4.351218], [4.249225, 1.318725, 3.936782], [1.611775, 4.542275, 4.351218], [4.542275, 4.249225, 3.936782], [-0.293025, 0.0, 6.216], [3.223525, 2.9305, 6.216], [0.0, 0.0, 0.0], [2.9305, 2.9305, 0.0], [0.0, 0.0, 4.144], [2.9305, 2.9305, 4.144], [2.9305, 0.0, 2.072], [0.0, 2.9305, 2.072], [2.9305, 0.0, 6.216], [0.0, 2.9305, 6.216]]}, "structure_after_relaxing_A": {"symbols": ["O", "O", "O", "O", "O", "O", "O", "O", "O", "O", "O", "O", "Hf", "Hf", "Hf", "Hf", "Ba", "Pb", "Ba", "Pb"], "cell": [[5.861, 0.0, 0.0], [0.0, 5.861, 0.0], [0.0, 0.0, 8.32805]], "positions": [[1.369817, 1.560698, 8.142281], [4.288241, 1.357711, 0.002124], [1.572759, 4.503289, 8.325926], [4.491183, 4.300302, 0.185769], [0.128019, 0.235033, 2.082012], [2.692966, 2.805257, 2.082012], [1.369817, 1.560698, 4.349794], [4.288241, 1.357711, 4.161901], [1.572759, 4.503289, 4.166149], [4.491183, 4.300302, 3.978256], [5.732981, -0.235033, 6.246037], [3.168034, 3.055743, 6.246037], [0.0, -0.0, 0.0], [2.9305, 2.9305, 0.0], [0.0, -0.0, 4.164025], [2.9305, 2.9305, 4.164025], [2.967177, -0.037215, 2.082012], [0.162294, 2.766347, 2.082012], [2.893823, 0.037215, 6.246037], [-0.162294, 3.094653, 6.246037]]}}, {"material": "LaInO₃", "is_an_ordered_model_of_an_alloy": false, "strains_along_the_cell_vectors_in_the_plane_percent": [0.38, 0.38], "principal_strains_in_the_plane_percent": [0.38, 0.38], "strain_along_the_growth_percent": -0.43, "mean_bonds_A": {"In–O": 2.172}, "mean_B_O_B_angles_degrees": {"in the plane": 145.4, "across the plane": 141.8}, "electronic_permittivity_r2scan": 4.49, "share_of_exact_exchange": 0.223, "orbitals_of_the_edges_r2scan": {"valence": {"O 2p": 0.939, "In 4d": 0.051, "La 4f": 0.008}, "conduction": {"O 2s": 0.245, "O 2p": 0.162, "In 5s": 0.341, "La 5s": 0.021, "La 6s": 0.221, "La 4f": 0.007}}, "gap_eV": {"r²SCAN": 3.464, "HSE06": 4.276, "dielectric-dependent hybrid": 4.757, "that hybrid with spin–orbit coupling": 4.757}, "structure_before_relaxing_A": {"symbols": ["O", "O", "O", "O", "O", "O", "O", "O", "O", "O", "O", "O", "In", "In", "In", "In", "La", "La", "La", "La"], "cell": [[5.861, 0.0, 0.0], [0.0, 5.861, 0.0], [0.0, 0.0, 8.23839]], "positions": [[1.318725, 1.611775, -0.205975], [4.249225, 1.318725, 0.205975], [1.611775, 4.542275, -0.205975], [4.542275, 4.249225, 0.205975], [0.293029, 0.0, 2.059597], [2.637471, 2.9305, 2.059597], [1.318725, 1.611775, 4.325169], [4.249225, 1.318725, 3.91322], [1.611775, 4.542275, 4.325169], [4.542275, 4.249225, 3.91322], [-0.293029, 0.0, 6.178792], [3.223529, 2.9305, 6.178792], [0.0, 0.0, 0.0], [2.9305, 2.9305, 0.0], [0.0, 0.0, 4.119195], [2.9305, 2.9305, 4.119195], [2.9305, 0.0, 2.059597], [0.0, 2.9305, 2.059597], [2.9305, 0.0, 6.178792], [0.0, 2.9305, 6.178792]]}, "structure_after_relaxing_A": {"symbols": ["O", "O", "O", "O", "O", "O", "O", "O", "O", "O", "O", "O", "In", "In", "In", "In", "La", "La", "La", "La"], "cell": [[5.861, 0.0, 0.0], [0.0, 5.861, 0.0], [0.0, 0.0, 8.221495]], "positions": [[1.167079, 1.762941, 7.731524], [4.097579, 1.167559, 0.48997], [1.763421, 4.693441, 7.731524], [4.693921, 4.098059, 0.48997], [0.663769, 0.259361, 2.055374], [2.266731, 3.189861, 2.055374], [1.167079, 1.762941, 4.600718], [4.097579, 1.167559, 3.620777], [1.763421, 4.693441, 4.600718], [4.693921, 4.098059, 3.620777], [5.197231, -0.259361, 6.166121], [3.594269, 2.671139, 6.166121], [0.0, 0.0, -0.0], [2.9305, 2.9305, -0.0], [0.0, 0.0, 4.110747], [2.9305, 2.9305, 4.110747], [3.003102, -0.278234, 2.055374], [-0.072602, 2.652266, 2.055374], [2.857898, 0.278234, 6.166121], [0.072602, 3.208734, 6.166121]]}}], "superlattice": {"thicknesses_A": {"Ba₀.₅Pb₀.₅HfO₃": 22.9, "LaInO₃": 26.7}, "atoms_held": [1, 3, 6, 8, 11, 14, 17, 20, 23, 26, 29, 31, 34, 36, 39, 42, 45, 48, 51, 53, 56, 59, 63, 66, 70, 73, 76, 79, 82, 85, 89, 92, 95, 98, 102, 105, 108, 111, 115, 118], "structure_before_relaxing_A": {"symbols": ["O", "O", "O", "O", "O", "O", "O", "O", "O", "O", "O", "O", "O", "O", "O", "O", "O", "O", "O", "O", "O", "O", "O", "O", "O", "O", "O", "O", "O", "O", "O", "O", "O", "Hf", "Hf", "Hf", "Hf", "Hf", "Hf", "Hf", "Hf", "Hf", "Hf", "Hf", "Ba", "Ba", "Ba", "Pb", "Pb", "Pb", "Ba", "Ba", "Pb", "Pb", "Pb", "O", "O", "O", "O", "O", "O", "O", "O", "O", "O", "O", "O", "O", "O", "O", "O", "O", "O", "O", "O", "O", "O", "O", "O", "O", "O", "O", "O", "O", "O", "O", "O", "O", "O", "O", "O", "O", "O", "O", "In", "In", "In", "In", "In", "In", "In", "In", "In", "In", "In", "In", "In", "La", "La", "La", "La", "La", "La", "La", "La", "La", "La", "La", "La", "La"], "cell": [[5.861, 0.0, 0.0], [0.0, 5.861, 0.0], [0.0, 0.0, 49.621996]], "positions": [[1.369817, 1.560698, 49.436227], [1.369817, 1.560698, 8.142281], [1.369817, 1.560698, 16.470331], [4.288241, 1.357711, 8.330174], [4.288241, 1.357711, 16.658224], [1.572759, 4.503289, 49.619872], [1.572759, 4.503289, 8.325926], [1.572759, 4.503289, 16.653976], [4.491183, 4.300302, 8.513819], [4.491183, 4.300302, 16.841869], [0.128019, 0.235033, 2.082012], [0.128019, 0.235033, 10.410062], [0.128019, 0.235033, 18.738112], [2.692966, 2.805257, 2.082012], [2.692966, 2.805257, 10.410062], [2.692966, 2.805257, 18.738112], [1.369817, 1.560698, 4.349794], [1.369817, 1.560698, 12.677844], [1.369817, 1.560698, 21.005894], [4.288241, 1.357711, 4.161901], [4.288241, 1.357711, 12.489951], [4.288241, 1.357711, 20.818001], [1.572759, 4.503289, 4.166149], [1.572759, 4.503289, 12.494199], [1.572759, 4.503289, 20.822249], [4.491183, 4.300302, 3.978256], [4.491183, 4.300302, 12.306306], [4.491183, 4.300302, 20.634356], [5.732981, 5.625967, 6.246037], [5.732981, 5.625967, 14.574087], [3.168034, 3.055743, 6.246037], [3.168034, 3.055743, 14.574087], [3.168034, 3.055743, 22.902137], [-0.0, -0.0, 0.0], [-0.0, -0.0, 8.32805], [-0.0, -0.0, 16.6561], [2.9305, 2.9305, 8.32805], [2.9305, 2.9305, 16.6561], [-0.0, -0.0, 4.164025], [-0.0, -0.0, 12.492075], [-0.0, -0.0, 20.820125], [2.9305, 2.9305, 4.164025], [2.9305, 2.9305, 12.492075], [2.9305, 2.9305, 20.820125], [2.967177, 5.823785, 2.082012], [2.967177, 5.823785, 10.410062], [2.967177, 5.823785, 18.738112], [0.162294, 2.766347, 2.082012], [0.162294, 2.766347, 10.410062], [0.162294, 2.766347, 18.738112], [2.893823, 0.037215, 6.246037], [2.893823, 0.037215, 14.574087], [5.698706, 3.094653, 6.246037], [5.698706, 3.094653, 14.574087], [5.698706, 3.094653, 22.902137], [1.167079, 1.762941, 24.46754], [1.167079, 1.762941, 32.689035], [1.167079, 1.762941, 40.91053], [4.097579, 1.167559, 25.447481], [4.097579, 1.167559, 33.668976], [4.097579, 1.167559, 41.890471], [4.097579, 1.167559, 0.48997], [1.763421, 4.693441, 24.46754], [1.763421, 4.693441, 32.689035], [1.763421, 4.693441, 40.91053], [4.693921, 4.098059, 25.447481], [4.693921, 4.098059, 33.668976], [4.693921, 4.098059, 41.890471], [4.693921, 4.098059, 0.48997], [0.663769, 0.259361, 27.012885], [0.663769, 0.259361, 35.23438], [0.663769, 0.259361, 43.455875], [2.266731, 3.189861, 27.012885], [2.266731, 3.189861, 35.23438], [2.266731, 3.189861, 43.455875], [1.167079, 1.762941, 29.558229], [1.167079, 1.762941, 37.779724], [1.167079, 1.762941, 46.001219], [4.097579, 1.167559, 28.578288], [4.097579, 1.167559, 36.799783], [4.097579, 1.167559, 45.021278], [1.763421, 4.693441, 29.558229], [1.763421, 4.693441, 37.779724], [1.763421, 4.693441, 46.001219], [4.693921, 4.098059, 28.578288], [4.693921, 4.098059, 36.799783], [4.693921, 4.098059, 45.021278], [5.197231, 5.601639, 22.902137], [5.197231, 5.601639, 31.123632], [5.197231, 5.601639, 39.345127], [5.197231, 5.601639, 47.566622], [3.594269, 2.671139, 31.123632], [3.594269, 2.671139, 39.345127], [3.594269, 2.671139, 47.566622], [0.0, -0.0, 24.957511], [0.0, -0.0, 33.179006], [0.0, -0.0, 41.400501], [2.9305, 2.9305, 24.957511], [2.9305, 2.9305, 33.179006], [2.9305, 2.9305, 41.400501], [2.9305, 2.9305, 0.0], [0.0, -0.0, 29.068258], [0.0, -0.0, 37.289753], [0.0, -0.0, 45.511248], [2.9305, 2.9305, 29.068258], [2.9305, 2.9305, 37.289753], [2.9305, 2.9305, 45.511248], [3.003102, 5.582766, 27.012885], [3.003102, 5.582766, 35.23438], [3.003102, 5.582766, 43.455875], [5.788398, 2.652266, 27.012885], [5.788398, 2.652266, 35.23438], [5.788398, 2.652266, 43.455875], [2.857898, 0.278234, 22.902137], [2.857898, 0.278234, 31.123632], [2.857898, 0.278234, 39.345127], [2.857898, 0.278234, 47.566622], [0.072602, 3.208734, 31.123632], [0.072602, 3.208734, 39.345127], [0.072602, 3.208734, 47.566622]]}, "structure_after_relaxing_A": {"symbols": ["O", "O", "O", "O", "O", "O", "O", "O", "O", "O", "O", "O", "O", "O", "O", "O", "O", "O", "O", "O", "O", "O", "O", "O", "O", "O", "O", "O", "O", "O", "O", "O", "O", "Hf", "Hf", "Hf", "Hf", "Hf", "Hf", "Hf", "Hf", "Hf", "Hf", "Hf", "Ba", "Ba", "Ba", "Pb", "Pb", "Pb", "Ba", "Ba", "Pb", "Pb", "Pb", "O", "O", "O", "O", "O", "O", "O", "O", "O", "O", "O", "O", "O", "O", "O", "O", "O", "O", "O", "O", "O", "O", "O", "O", "O", "O", "O", "O", "O", "O", "O", "O", "O", "O", "O", "O", "O", "O", "O", "In", "In", "In", "In", "In", "In", "In", "In", "In", "In", "In", "In", "In", "La", "La", "La", "La", "La", "La", "La", "La", "La", "La", "La", "La", "La"], "cell": [[5.861, 0.0, 0.0], [0.0, 5.861, 0.0], [0.0, 0.0, 49.621996]], "positions": [[1.238705, 1.609815, 49.151973], [1.369817, 1.560698, 8.142281], [1.471953, 1.445958, 16.481769], [4.288241, 1.357711, 8.330174], [4.335922, 1.388293, 16.70169], [1.661287, 4.650276, 49.170895], [1.572759, 4.503289, 8.325926], [1.508234, 4.425227, 16.555316], [4.491183, 4.300302, 8.513819], [4.47656, 4.302815, 16.864134], [0.227327, -0.12056, 2.068648], [0.128019, 0.235033, 10.410062], [0.215287, -0.137174, 18.744079], [2.646001, 2.950524, 2.105193], [2.692966, 2.805257, 10.410062], [2.748569, 2.920667, 18.748409], [1.480088, 1.422633, 4.354616], [1.369817, 1.560698, 12.677844], [1.440634, 1.523, 21.121508], [4.33081, 1.382988, 4.090372], [4.288241, 1.357711, 12.489951], [4.277309, 1.319125, 20.634848], [1.476858, 4.403278, 4.302236], [1.572759, 4.503289, 12.494199], [1.71043, 4.609187, 21.134741], [4.459055, 4.314187, 3.962209], [4.491183, 4.300302, 12.306306], [4.563878, 4.258574, 20.52327], [5.686071, 5.631194, 6.245932], [5.732981, 5.625967, 14.574087], [3.198843, 3.043157, 6.24505], [3.168034, 3.055743, 14.574087], [3.393104, 2.744352, 22.841557], [-0.035995, 0.043177, -0.006178], [0.0, 0.0, 8.32805], [0.007602, 0.046622, 16.654437], [2.9305, 2.9305, 8.32805], [2.875982, 2.932158, 16.668027], [0.004447, 0.045424, 4.172841], [0.0, 0.0, 12.492075], [-0.010805, 0.052473, 20.847492], [2.880044, 2.922063, 4.146166], [2.9305, 2.9305, 12.492075], [2.95184, 2.971065, 20.827842], [2.931403, 5.834963, 2.113195], [2.967177, 5.823785, 10.410062], [2.925966, 5.880813, 18.730801], [-0.055856, 3.178748, 2.163553], [0.162294, 2.766347, 10.410062], [-0.146396, 3.21965, 18.680354], [2.899883, 0.029607, 6.257372], [2.893823, 0.037215, 14.574087], [5.684353, 3.14391, 6.243014], [5.698706, 3.094653, 14.574087], [5.872515, 3.044089, 22.95976], [1.187097, 1.742879, 24.522683], [1.167079, 1.762941, 32.689035], [1.170117, 1.762923, 40.908345], [4.099118, 1.145615, 25.340196], [4.097579, 1.167559, 33.668976], [4.105222, 1.175305, 41.904942], [4.141991, 1.1233, 0.12174], [1.897317, 4.797572, 24.556643], [1.763421, 4.693441, 32.689035], [1.764856, 4.693485, 40.910393], [4.72616, 4.075052, 25.385946], [4.693921, 4.098059, 33.668976], [4.693076, 4.103264, 41.899356], [4.764388, 4.101097, 0.239225], [0.654632, 0.248877, 27.008728], [0.663769, 0.259361, 35.23438], [0.671092, 0.26267, 43.452311], [2.279486, 3.186715, 27.004593], [2.266731, 3.189861, 35.23438], [2.266393, 3.188431, 43.453879], [1.176241, 1.755391, 29.551925], [1.167079, 1.762941, 37.779724], [1.156705, 1.761193, 46.006847], [4.10677, 1.175152, 28.537393], [4.097579, 1.167559, 36.799783], [4.092163, 1.147128, 45.056504], [1.760592, 4.684659, 29.560931], [1.763421, 4.693441, 37.779724], [1.770714, 4.697536, 46.000428], [4.701339, 4.093874, 28.55147], [4.693921, 4.098059, 36.799783], [4.702329, 4.092183, 45.034514], [5.333837, 5.78155, 22.834448], [5.194086, 5.60042, 31.117297], [5.197231, 5.601639, 39.345127], [5.288838, 5.621797, 47.591487], [3.599295, 2.66729, 31.117985], [3.594269, 2.671139, 39.345127], [3.550894, 2.723354, 47.536011], [0.038377, -0.040513, 24.936923], [0.0, 0.0, 33.179006], [0.002573, 0.001633, 41.400029], [2.920281, 2.935852, 24.947458], [2.9305, 2.9305, 33.179006], [2.932183, 2.931905, 41.399595], [2.956802, 2.952046, -0.000965], [-0.00305, -0.005205, 29.059147], [0.0, 0.0, 37.289753], [0.019837, -0.011467, 45.504459], [2.940497, 2.932688, 29.058636], [2.9305, 2.9305, 37.289753], [2.916655, 2.929679, 45.503856], [3.00092, 5.589825, 26.966275], [3.003102, 5.582766, 35.23438], [3.01068, 5.582127, 43.464054], [5.800618, 2.635253, 26.986774], [5.788398, 2.652266, 35.23438], [5.787122, 2.651719, 43.463531], [2.918674, 0.256452, 22.922259], [2.852964, 0.276393, 31.116008], [2.857898, 0.278234, 39.345127], [2.890916, 0.276589, 47.571739], [0.07926, 3.20608, 31.112615], [0.072602, 3.208734, 39.345127], [0.052491, 3.177271, 47.594834]]}}, "run_times": ["r²SCAN relaxation of a strained layer in the DFT code, 4 runs (20 atoms): 64 to 112 s each on 16 vCPUs (AMD EPYC, Intel Xeon).", "r²SCAN bands and permittivity of a strained layer in the DFT code, 2 runs (20 atoms): 172 to 286 s each on 16 vCPUs (Intel Xeon).", "r²SCAN, HSE06, dielectric-dependent hybrid and spin–orbit levels of a strained layer in the DFT code, 2 runs (20 atoms): 301 to 389 s each on 16 vCPUs (AMD EPYC, Intel Xeon).", "r²SCAN relaxation of the superlattice (120 atoms): 313 s on 16 vCPUs (AMD EPYC)."]}